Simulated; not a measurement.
{"formula": "Y11Co4Ga9", "space_group": "Cmmm", "property": "Bader charges", "method": {"name": "r²SCAN, with Bader's analysis of the density", "program": "our DFT code", "known_error": "In our tests on over 100 crystals, our DFT code's and VASP's mean charges of an element differed by 0.01 e in the median, and by about 0.3 e at most, in perchlorates, where our DFT code's match a calculation with all the electrons."}, "notes": ["Sites are numbered by element in the order of the structure's list, and are given only where an element's atoms differ by 0.05 e or more.", "A Bader charge is not an oxidation state: in a salt it's usually smaller, and in an alloy it also counts how the atoms share the space.", "Our own script averages the atoms' charges, and gives any maximum of the density on a bond between two like atoms of a non-metal or metalloid to those atoms.", "Electrons between the atoms, as in an electride, count as an atom's unless the density has a maximum there.", "The remaining notes are on the crystal's structure and ground state.", "r²SCAN puts the magnetic metals Cr, Fe and Co too low in energy beside many of their compounds, so one that has been made can seem unstable, most of all where that element is among its competing phases.", "r²SCAN can give a metal moments that are too large, or that the real one lacks, and can choose the wrong order."], "caution": "The crystal's structure or ground state is in some doubt; see the notes after the results.", "values": {"mean_charges_e": {"Y": 1.45, "Co": -1.26, "Ga": -1.21}, "charges_of_unlike_sites_e": {"Y1": 1.47, "Y2": 1.52, "Y3": 1.4, "Y4": 1.54, "Y5": 1.4, "Ga1": -1.1, "Ga2": -1.24, "Ga3": -1.22}, "mean_basin_volumes_Å3": {"Y": 16.7, "Co": 19.8, "Ga": 26.7}}, "structure": {"cell": {"a": 13.768, "b": 20.624, "c": 3.543}, "sites": [["Y", "2a", 0, 0, 0], ["Y", "4g", 0.3102, 0, 0], ["Y", "4i", 0, 0.1688, 0], ["Y", "4i", 0, 0.3754, 0], ["Y", "8p", 0.2412, 0.1708, 0], ["Co", "8q", 0.1571, 0.3972, 0.5], ["Ga", "2c", 0.5, 0, 0.5], ["Ga", "8q", 0.1011, 0.2712, 0.5], ["Ga", "8q", 0.1523, 0.0685, 0.5]], "relaxed_in": "r²SCAN", "starting_structure": "a calculated one from the Alexandria database"}, "ground_state": {"method": "r²SCAN", "program": "our DFT code", "energy_above_hull_meV_per_atom": 107, "magnetic_order": "antiferromagnetic", "kind_of_order_is_decided_in_this_method": false}, "notes_on_the_results": {"notes": ["The remaining notes are on the crystal's structure and ground state.", "The magnetic order is undecided, since the lowest states are too close to rank with confidence."]}, "run_times": {"this_property": ["Our DFT code, r²SCAN single point with Bader charges (24 atoms, 168 k-points, spin-polarised): 3.6 min on 16 vCPUs (Intel Xeon)."]}}